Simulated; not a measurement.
{"formula": "Hf2ZrAu4Sn4", "space_group": "I-42m", "property": "refractive index and optical absorption", "method": {"name": "r²SCAN by independent particles, moved to HSE06's gap, without excitons, local fields, phonons or spin–orbit coupling", "program": "dft", "known_error": "In our tests on 54 crystals with direct gaps over 1.2 eV, it missed the refractive index measured below the gap by 3% on average, while Abbe numbers were about a quarter too high, and absorption near the edge was often only half the measured."}, "notes": ["If p, d or f levels of Au form a band edge, spin–orbit coupling mixes them, which can brighten a weak or forbidden transition, though not one that parity forbids.", "The remaining notes are on the crystal's structure and ground state.", "In an intermetallic compound, boride, carbide or silicide of a transition metal, the gap in r²SCAN can be too wide as well as too narrow."], "caution": "Some of these results are doubtful; see the notes after them.", "values": {"refractive_index_at_long_wavelengths": 4.31, "electronic_permittivity": 18.6, "refractive_index_at_589_nm": 5.51, "refractive_index_at_589_nm_by_polarisation": {"across c": 5.39, "along c": 5.77}, "birefringence_at_long_wavelengths": 0.053, "birefringence_at_589_nm": 0.382, "abbe_number": null, "onset_of_direct_absorption_at_1_per_μm_eV": 1.28, "onset_above_band_gap_eV": 0.68, "onset_of_direct_absorption_at_10_per_μm_eV": 1.61, "direct_absorption_at_589_nm_per_μm": 67, "efficiency_of_an_ideal_solar_cell_0.5_μm_thick_by_direct_absorption_percent": 11.1}, "structure": {"cell": {"a": 6.439, "c": 12.78}, "sites": [["Hf", "4d", 0, 0.5, 0.25], ["Zr", "2a", 0, 0, 0], ["Au", "8i", 0.2393, 0.2393, 0.129], ["Sn", "4c", 0, 0.5, 0], ["Sn", "4e", 0, 0, 0.2655]], "relaxed_in": "r²SCAN", "starting_structure": "a calculated one from the Open Quantum Materials Database"}, "ground_state": {"method": "r²SCAN", "program": "dft", "energy_above_hull_meV_per_atom": 2, "magnetic_order": "none"}, "notes_on_the_results": {"notes": ["Every transition is moved up by 0.15 eV, which makes the least direct gap 1.16 eV, as in HSE06. The band gap in HSE06 is 0.61 eV, and without phonons nothing is absorbed between the two.", "The transition across r²SCAN's least direct gap, at Γ, is weak: its Kane energy 2|p|²/m is 0.03 eV, as a mean over polarisations (0.05 across c and 0.00 along c). That is summed over the 2 transitions within about 0.03 eV of the lowest. The first transition at that point whose mean Kane energy is 1 eV or more lies 0.91 eV higher.", "The polarisations' onsets lie close together: their spread, from where one reaches 1 per μm to where all do, is 0.05 eV.", "Up to 8 eV, the mean ε₂, smoothed by 0.1 eV, has a peak of 31 at 2.1 eV.", "Light of 589 nm lies above the direct gap, so the index there is the real part of a complex one, which we haven't tested and which can change fast with the wavelength. The mean index doesn't rise from 656 nm to 486, where it is 6.36 and 4.20, so it has no Abbe number.", "Sunlight (AM1.5G) offers 62.0 mA/cm² above the band gap of 0.61 eV, of which a film 500 nm thick on a mirror, with no reflection at its front, absorbs 37.3 by direct transitions. With only the radiative loss of a perfect absorber with that gap, a film's efficiency would be 11.1%. With so indirect a gap a real film also absorbs with a phonon's help, as silicon does, and could be far more efficient.", "Spin–orbit coupling, which is left out, narrows the least direct gap by 0.11 eV, and may move the onsets by as much.", "The onsets share the error of HSE06's gap. In our tests on 27 semiconductors to which it gave under 1 eV, HSE06 missed the measured gap by 0.2 eV on average."]}, "run_times": {"this_property": ["HSE06 single point with band energies (11 atoms, 75 k-points, bands at 6 k-points): 46 s on 16 vCPUs (AMD EPYC).", "r²SCAN single point with independent-particle optics (11 atoms, 147 k-points, 162 bands, k·p interpolation between the k-points): 2.7 min on 4 vCPUs (Intel Xeon).", "r²SCAN single point with independent-particle optics (11 atoms, 147 k-points, 1 k-point for the optics, 32 empty bands): 75 s on 4 vCPUs (Intel Xeon).", "Together these used 28 vCPU-minutes."]}}